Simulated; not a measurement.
{"formula": "Sr2Ni3Si2", "space_group": "Pmma", "property": "orbital make-up of the electronic states", "method": {"name": "r²SCAN, with Löwdin's projections of the states", "program": "our DFT code", "known_error": "In our tests on 61 crystals, our DFT code and VASP agreed within 0.05 eV on a centre and 1 point on a share nine times in ten, but another choice of orbitals often changes a share by 10 to 60% of itself, and typically moves a centre by 0.1 eV, or by 0.3 for an early metal's d and 0.7 for a metal's p."}, "notes": ["Our DFT code projects the states on free atoms' orbitals, made orthogonal by Löwdin's method, and our own script averages over energy, so counts and shares are approximate.", "A shell's centre is the mean energy of the middle 80% of its filled states, over all its element's atoms, and its marks are the means around their 10% and 90% points. Its count includes its share of the bonds, so a formally empty shell has one too.", "Energies are from the Fermi level, and states are counted down to −12 eV, or −17 for Si 3p. A shell may have gaps between its marks, so its centre is a mean and needn't be a level. Weight in a distant band can pull a mark far out, and the centre too.", "Densities of states are of both spins, and are converged to about 5%, except beside narrow peaks and in dips. Those at the Fermi level are averaged over about 0.1 eV, so beside a steep edge they take in its tail.", "The rest of the states lies in shells that aren't named, such as most elements' outer s, or in no orbital, as between the atoms. Most metals' empty p shells aren't projected on, so their neighbours' counts and shares take in part of that weight.", "The empty d shell of Sr is projected on for the shares, and not for the counts.", "The d shell of Sr is wide enough to take in part of the neighbours' states, so its weight at the Fermi level can be too high."], "values": {"filled_shells": {"Ni 3d": {"electrons_per_atom": 9.0, "centre_eV": -1.95, "lower_mark_eV": -3.5, "upper_mark_eV": -0.9}, "Si 3p": {"electrons_per_atom": 3.6, "centre_eV": -2.95, "lower_mark_eV": -4.9, "upper_mark_eV": -0.6}}, "states_at_the_fermi_level_per_eV_per_atom": 0.62, "mean_states_per_eV_per_atom_in_ranges_from_the_fermi_level": {"−1.5 to 0 eV": 1.13, "−0.3 to 0 eV": 0.77, "0 to 0.3 eV": 0.41, "0 to 1.5 eV": 0.56}, "shares_at_the_fermi_level_percent": {"Ni 3d": 49, "Si 3p": 24, "Sr 4d": 16, "the rest": 11}, "states_at_the_fermi_level_per_eV_per_atom_of_its_element": {"Sr 4d": 0.36, "Ni 3d": 0.7, "Si 3p": 0.52}}, "structure": {"cell": {"a": 9.315, "b": 3.935, "c": 7.251}, "sites": [["Sr", "2a", 0, 0, 0], ["Sr", "2f", 0.25, 0.5, 0.3165], ["Ni", "2e", 0.25, 0, 0.6682], ["Ni", "4j", 0.0727, 0.5, 0.6414], ["Si", "2c", 0, 0, 0.5], ["Si", "2f", 0.25, 0.5, 0.853]], "relaxed_in": "r²SCAN", "starting_structure": "a calculated one, made by putting other elements into a structure from the Materials Project or the Crystallography Open Database and relaxing it with the learned potential PET-OMat"}, "ground_state": {"method": "r²SCAN", "program": "our DFT code", "energy_above_hull_meV_per_atom": 63, "magnetic_order": "none"}, "notes_on_the_results": {"notes": ["Within 1.5 eV of the Fermi level the density of states, per eV and atom and averaged over about 0.1 eV, is highest (2.19) at −1.25 eV. It stays above half of that from −2.63 to −0.88 eV, which reaches beyond those 1.5 eV. Within 1.5 eV of the Fermi level it is lowest (0.37) at −0.45 eV."]}, "run_times": {"this_property": ["Our DFT code, r²SCAN single point with density of states, 2 runs (14 atoms, 180 k-points, 1,071-point k-mesh for the density of states): 32 to 38 s each on 16 vCPUs (AMD EPYC).", "Of these, the runs added for the analysis of the shells (methods run: r²SCAN) used 8.5 vCPU-minutes.", "Of these, the runs added for the analysis of the Fermi level (methods run: r²SCAN) used 10 vCPU-minutes.", "A calculation may also rest on runs that weren't added for it."]}}